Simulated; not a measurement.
{"property": "XPS core-level shifts at a defect", "host": "monoclinic ZrO₂", "formula": "ZrO2", "space_group": "P2_1/c", "defect": "Al on a site of Zr next to Hf on a site of Zr", "symbol": "Al_Zr–Hf_Zr(-1)", "charge": -1, "series": ["Core-level shifts of Al in monoclinic ZrO₂", "Core-level shifts of Hf in monoclinic ZrO₂", "Core-level shifts of the host's atoms around a guest on a site of Zr next to Hf on a site of Zr in monoclinic ZrO₂"], "method": "Every value is calculated by DFT, and not measured, in the plane-wave PAW program VASP 6.6.1. The cell has 144 sites, on a lattice from r²SCAN in our DFT code, with one mean-value k-point, a cutoff of 410 eV and the PAW files Al_GW, Hf_sv_GW, O and Zr_sv. The start is the lowest state of this charge in an earlier search of many sites, shapes and spins, in r²SCAN and HSE06. Its relaxation is in the meta-GGA r²SCAN, as a closed shell. That state's bonds, charges and core levels are used to choose at most three atoms, within 5.5 Å of the defect. On that structure, r²SCAN, the screened hybrid HSE06 and the GGA PBEsol give each one's binding energy as the difference of two total energies (ΔSCF), without and with a whole core hole. Its electron leaves the cell, the valence electrons relax, and the atoms and the other core electrons are held. The hole has no spin, and there is no spin–orbit coupling. Such an energy holds a constant of the PAW file, so only its shift is given, from a reference in the same supercell. Our own code aligns each cell with the perfect one by its far atoms' core levels, and takes out the potential of a charged defect's images, as Kumagai and Oba's point charges (Phys. Rev. B 89, 195205) in the crystal's calculated static permittivity. Bader charges are from critic2, with the smooth valence density summed in the whole density's basins, so they can differ from all-electron ones. The warm-ups start from neutral atoms' density, which in a charged cell draws a harmless warning from VASP's mixer (BRMIX).", "definitions": "A positive shift is to a higher binding energy. It's that between two peaks of one sample, with one Fermi level, in the limit of few defects. A defect that moves the Fermi level also moves all the peaks together, which isn't counted. A charged defect's own potential is counted, with no screening by free carriers or by a nearby defect of the other sign. The initial-state part is from the Kohn–Sham core level in the ground state, and the screening part is the rest, which is negative where the electrons screen the hole better than at the reference. The final state is the one that an SCF with a closed shell reached, and there are no satellites, widths or intensities. Few atoms lie beside a dilute defect, so a shift doesn't show that its peak could be seen. A small v is a vacancy.", "lab_check": "This method missed its lab check, whose mark was a mean miss of 25%. On 36 shifts of a host's atom with one or two known bonds changed, r²SCAN's mean miss was 0.63 eV, or 56% of the measured shifts' mean size (59% in HSE06 and 52% in PBEsol). Of the 34 that were measured at 0.3 eV or more, it gave 33 the right sign and 1 almost no shift, but it gave the smaller shift of Si–H in silicon the wrong sign. All are lines of O, C, Si, Ge or As, so no metal's line was checked, and none was measured at a lone defect in a bulk crystal. They are of the same bond at a surface, at an interface or in a film, where its strain, screening and charge differ. Our shift was too large in 13 of the 14 where our defect was charged (mostly O–H), and too small in 15 of the 22 where it was neutral. On 6 shifts between two forms of a guest, mostly in heavily doped or implanted samples, r²SCAN's mean miss was 2.55 eV (89%), with every sign right. Most of that miss is from two shifts in SiO₂ between forms of opposite charge, which it made about 2.5 times too large.", "known_error": "In our tests in r²SCAN, a cell about twice as large moved 35 shifts at 16 charged defects by a mean 0.02 eV (1.5% of their mean size) and at most 0.08, and 12 shifts at 6 neutral ones by a mean 0.04 eV (6%) and at most 0.15, at a deep defect in silicon. A cutoff of 600 eV with harder PAW files for the light elements moved 20 shifts by a mean 0.01 eV (0.7%). Like atoms' core levels in the perfect cells differ by up to 0.04 eV, and mostly by under 0.01, so a shift of under 0.1 eV means little. Searching 61 defects again, with three times the random moves, found a lower state at 7 of their 183 stable charges (4%).", "notes": ["In our tests on a few gas molecules, the frozen core of this PAW file for Al put two Al 2p shifts a mean 0.15 eV (12%) off all-electron ΔSCF's in PySCF.", "In our tests on a few gas molecules, this PAW file for Hf, with its frozen core, made Hf 4f shifts from the HfO₂ molecule's line about 0.3 eV (19%) larger than all-electron ΔSCF's in PySCF."], "lines": [{"line": "Al 2p", "atom": "Al1", "which": "the defect's own Al", "neighbours_in_r²SCAN": "6 O at 1.86 to 2.13 Å", "Bader_charge_in_r²SCAN_e": 2.52, "against": "the line of Al_Zr(-1) in the same crystal", "shift_eV": {"r²SCAN": 0.01, "HSE06": 0.01, "PBEsol": 0.01}, "agreement_between_methods": "The three methods agree that it's within 0.1 eV of zero. They span 0.00 eV.", "parts_in_r²SCAN_eV": {"initial_state": 0.01, "screening": 0.0}, "alignment_and_images_included_in_r²SCAN_eV": 0.0, "reference_sites_in_r²SCAN": [{"neighbours": "6 O at 1.86 to 2.14 Å", "Bader_charge_e": 2.52}]}, {"line": "Hf 4f", "atom": "Hf2", "which": "the defect's own Hf", "neighbours_in_r²SCAN": "7 O at 2.04 to 2.25 Å", "Bader_charge_in_r²SCAN_e": 2.64, "against": "the line of Hf_Zr(0) in the same crystal", "shift_eV": {"r²SCAN": -0.25, "HSE06": -0.25, "PBEsol": -0.24}, "agreement_between_methods": "The three methods agree on the sign. They span 0.01 eV, or 4% of their mean size.", "parts_in_r²SCAN_eV": {"initial_state": -0.25, "screening": 0.0}, "alignment_and_images_included_in_r²SCAN_eV": -0.24, "reference_sites_in_r²SCAN": [{"neighbours": "7 O at 2.04 to 2.25 Å", "Bader_charge_e": 2.65}]}, {"line": "O 1s", "atom": "O3", "which": "the O whose bonds the defect changes most, or one of several such, which is on or near a site of its own, 1.9 Å from the nearest part of the defect", "neighbours_in_r²SCAN": "1 Al at 1.86 Å, 1 Zr at 2.03 Å and 1 Hf at 2.14 Å", "Bader_charge_in_r²SCAN_e": -1.39, "against": "the line of O on the same kind of site in the perfect crystal", "shift_eV": {"r²SCAN": -0.22, "HSE06": -0.25, "PBEsol": -0.21}, "shift_from_the_mean_line_of_all_its_sites_eV": {"r²SCAN": -0.44, "HSE06": -0.5, "PBEsol": -0.44}, "agreement_between_methods": "The three methods agree on the sign. They span 0.04 eV, or 18% of their mean size.", "parts_in_r²SCAN_eV": {"initial_state": -0.45, "screening": 0.23}, "alignment_and_images_included_in_r²SCAN_eV": -0.25, "reference_sites_in_r²SCAN": [{"share": 0.5, "neighbours": "4 Zr at 2.15 to 2.27 Å", "Bader_charge_e": -1.36, "shift_from_the_mean_eV": 0.22}, {"is_this_atom's": true, "share": 0.5, "neighbours": "3 Zr at 2.05 to 2.16 Å", "Bader_charge_e": -1.3, "shift_from_the_mean_eV": -0.22}]}], "structure_in_r²SCAN": {"shape": "One Al lies on a 7-fold site of Zr, with 6 O at 1.86 to 2.13 Å. One Hf lies on a 7-fold site of Zr, with 7 O at 2.04 to 2.25 Å. Those two atoms are 3.11 Å apart.", "largest_force_eV_per_Å": 0.03, "triplet_above_the_closed_shell_at_this_structure_and_k_point_eV": 4.21, "nearest_and_most_shifted_atoms": {"columns": "atom, x, y and z (Å from the defect's middle), Bader charge (e), and initial-state shift (eV; Al 2p, Hf 4f, O 1s and Zr 3d) from its own site in the perfect crystal, or for one of the defect's own atoms from its reference", "rows": ["Al1 1.177 -0.181 0.999 +2.52 +0.01", "Hf2 -1.177 0.181 -0.999 +2.64 -0.25", "O3 -0.365 0.849 0.870 -1.39 -0.45", "O4 0.530 -0.890 -0.684 -1.38 -0.42", "O5 0.249 -1.638 1.899 -1.41 -0.41", "O6 2.753 -1.288 0.339 -1.43 -0.47", "O7 0.010 1.666 -1.751 -1.30 -0.22", "O8 1.955 1.005 2.504 -1.42 -0.45", "O9 2.341 1.275 -0.033 -1.39 -0.32", "O10 -2.730 1.287 -0.025 -1.36 -0.12", "O11 -1.831 -1.314 -2.393 -1.36 -0.14", "O12 -2.251 -1.359 0.218 -1.36 -0.12", "O13 -2.316 1.218 -2.643 -1.36 -0.17", "O14 2.633 -1.509 3.049 -1.30 -0.78", "Zr15 1.705 -2.400 -1.366 +2.65 -0.19", "Zr16 -1.570 2.310 1.607 +2.65 -0.21", "Zr17 0.921 -2.382 3.817 +2.65 -0.35", "Zr18 3.106 0.121 4.217 +2.65 -0.34"]}, "references": {"Al_Zr(-1)": "One Al lies on a 7-fold site of Zr, with 6 O at 1.86 to 2.14 Å.", "Hf_Zr(0)": "One Hf lies on a 7-fold site of Zr, with 7 O at 2.04 to 2.25 Å."}, "primitive_cell_Å": ["5.1534 0.0000 -0.0098", "0.0000 5.2249 0.0000", "-0.8617 0.0000 5.2606"], "supercell_matrix": [[-1, -2, -1], [1, -2, 1], [-2, 1, 1]], "nearest_image_Å": 12.5}, "run_times": ["r²SCAN relaxation in VASP, with core levels and a triplet's single point, 3 runs (144 atoms): 529 to 1,206 s each on 16 vCPUs (AMD EPYC, Intel Xeon).", "r²SCAN relaxation of the perfect cell in VASP, with core levels and Bader charges (144 atoms): 405 s on 16 vCPUs (AMD EPYC).", "r²SCAN single point in VASP, and its Bader charges in critic2, 4 runs (144 atoms): 170 to 312 s each on 16 vCPUs (AMD EPYC, Intel Xeon).", "r²SCAN single points without a core hole and with each, in VASP, from a semilocal warm-up, 4 runs (144 atoms): 380 to 813 s each on 16 vCPUs (AMD EPYC, Intel Xeon).", "HSE06 single point without a core hole, in VASP, from a semilocal warm-up, 4 runs (144 atoms): 1,295 to 1,743 s each on 16 vCPUs (AMD EPYC).", "HSE06 single point with a core hole, in VASP, from a semilocal warm-up, 7 runs (144 atoms): 934 to 1,467 s each on 16 vCPUs (AMD EPYC, Intel Xeon).", "PBEsol single points without a core hole and with each, in VASP, from a semilocal warm-up, 4 runs (144 atoms): 235 to 573 s each on 16 vCPUs (AMD EPYC, Intel Xeon).", "PBEsol single point without a core hole, in VASP, from a semilocal warm-up (144 atoms): 140 s on 16 vCPUs (AMD EPYC)."]}